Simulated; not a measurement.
{"formula": "CaTa2O6", "space_group": "C2/m", "property": "dielectric response", "method": {"name": "r²SCAN perturbation theory, at 0 K", "program": "dft", "known_error": "In our tests against measurements, in r²SCAN, electronic permittivities under 5, in transition metals' compounds, were typically 10% off (4 crystals), and static ones under 20 were 4% off (85, mostly measured at room temperature)."}, "notes": ["The indices and the reflectance, at normal incidence, hold well below the gap and above the vibrations, and the polarisability is by Clausius and Mossotti's relation. A single permittivity is a mean over directions, and the single index and the reflectance follow from the mean electronic permittivity. The principal indices are listed lowest first, and the birefringence is their spread.", "Tensors have x along a and y in the plane of a and b, and a Born tensor is that of the atom at its site's listed position, with a row for each direction of the field. An element's sites are numbered in the structure's order.", "The listed frequencies are harmonic, at Γ and transverse, with each degenerate set given once. Stability away from Γ wasn't calculated.", "The values leave out spin–orbit coupling.", "The remaining notes are on the crystal's structure and ground state.", "In a wide-gap oxide of Ti, V, Nb, Ta, Mo or W, the gap in r²SCAN is typically 0 to 15% below the measured edge of absorption, by our tests."], "structure": {"cell": {"a": 9.976, "b": 3.817, "c": 7.241, "beta": 116.1}, "sites": [["Ca", "2a", 0, 0, 0], ["Ta", "4i", 0.1785, 0, 0.626], ["O", "4i", 0.0158, 0, 0.6862], ["O", "4i", 0.2995, 0, 0.4336], ["O", "4i", 0.3369, 0, 0.8786]], "relaxed_in": "r²SCAN", "starting_structure": "a calculated one from the Alexandria database"}, "values": {"static_permittivity": 12.8, "electronic_permittivity": 3.71, "ionic_permittivity": 9.07, "refractive_index": 1.93, "principal_refractive_indices": [1.827, 1.943, 2.006], "birefringence": 0.178, "reflectance_below_the_gap": 0.1, "electronic_polarisability_Å3_per_formula_unit": 14.0, "static_permittivity_tensor": [[15.5, 0, 3.38], [0, 13.3, 0], [3.38, 0, 9.6]], "electronic_permittivity_tensor": [[3.9, 0, 0.26], [0, 3.78, 0], [0.26, 0, 3.46]], "born_charges_e": [{"site": "Ca", "mean": 2.72, "tensor": [[2.63, 0, -0.27], [0, 2.45, 0], [0.34, 0, 3.08]]}, {"site": "Ta", "mean": 5.43, "tensor": [[5.92, 0, 0.97], [0, 5.97, 0], [0.58, 0, 4.4]]}, {"site": "O1", "mean": -2.16, "tensor": [[-3.54, 0, -0.2], [0, -1.02, 0], [-0.15, 0, -1.9]]}, {"site": "O2", "mean": -2.56, "tensor": [[-1.92, 0, 0.53], [0, -4.59, 0], [0.5, 0, -1.17]]}, {"site": "O3", "mean": -2.07, "tensor": [[-1.78, 0, -1.17], [0, -1.58, 0], [-1.1, 0, -2.86]]}], "infrared_active_frequencies_cm-1": [141, 162, 217, 238, 262, 289, 305, 394, 482, 559, 697, 817], "permittivity_that_each_adds": [0.01, 0.97, 2.02, 0.57, 1.61, 1.03, 0.52, 0.13, 0.51, 1.02, 0.54, 0.14], "other_optical_frequencies_cm-1": [118, 135, 186, 207, 268, 303, 307, 476, 504, 711, 738, 863], "highest_polar_longitudinal_frequency_cm-1": 890}, "measured": ["Measured on CaTa2O6 (phase not stated): static permittivity 21.2 (ceramic, microwave frequency).", "Measured on CaTa2O6 (phase not stated): static permittivity 21.2 (microwave dielectric ceramic)."], "ground_state": {"method": "r²SCAN", "program": "dft", "energy_above_hull_meV_per_atom": 46, "magnetic_order": "none"}, "notes_on_the_results": {"notes": ["Of the 9.07 that the ions add to the mean permittivity, 2.02 comes from the vibration at 217 cm⁻¹ (kinetic energy 72% O and 27% Ca), 1.61 from that at 262 cm⁻¹ (85% O) and 1.03 from that at 289 cm⁻¹ (81% O and 13% Ta). The lowest vibration that adds 0.1 or more is at 162 cm⁻¹ (72% Ca and 22% O), and adds 0.97. The polar vibrations' mean frequency, weighted by what each adds and taken over inverse squares, is 255 cm⁻¹.", "The lowest optical vibration's kinetic energy is 96% Ta, and the highest one's 95% O.", "The structure's symmetry forbids piezoelectricity.", "The remaining notes are on the crystal's structure and ground state.", "The crystal lies 46 meV per atom above another structure of this formula, a measured one (COD 9012587) in space group Pnma."]}, "run_times": {"this_property": ["r²SCAN DFPT Γ-point phonons, permittivity and Born charges with their ground state (9 atoms, 72 k-points, further k-points of its own for the field's response): 14 s on 16 vCPUs (AMD EPYC)."]}}